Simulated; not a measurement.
{"material": "amorphous B₅₀Mg₄₀Si₁₀ oxide", "nominal_atomic_percent": {"B": 21.28, "Mg": 17.02, "O": 57.45, "Si": 4.26}, "how_its_cells_were_made": "The learned potential PET-MAD-S 1.6 cooled 6 melts of about 99 atoms (starting temperature 2900 to 3100 K) at 79 to 86 K/ps, with its pressure corrected to DFT's, to 45% of their starting temperature, and then to 300 K in a few ps. VASP, in r²SCAN+rVV10 without spin, then relaxed each glass's atoms and volume at 0 K. Springs kept the hot anions from pairing. So fast a quench leaves more disorder than a real glass has, and the composition may really crystallise or unmix.", "caution": "Some of these results are doubtful; see the notes after them.", "cell": "Number 4 of 6. One cell's values scatter about the glass's.", "atoms_in_the_cell": {"B": 20, "Mg": 16, "O": 56, "Si": 5}, "structure": {"method": "A learned potential's quench, last relaxed in r²SCAN+rVV10 by our DFT code.", "cubic_cell_side_angstrom": 10.552, "positions_angstrom": {"B": [[2.16, 5.0, 0.55], [3.53, 2.33, 6.2], [3.0, 3.66, 4.07], [4.3, 4.94, 3.21], [10.34, 1.88, 2.0], [7.61, 10.43, 4.28], [8.69, 4.23, 6.17], [1.9, 4.37, 8.07], [6.96, 7.85, 0.18], [0.51, 0.06, 9.69], [4.27, 8.93, 5.1], [8.46, 4.16, 8.64], [5.69, 7.08, 6.19], [10.29, 5.63, 5.06], [2.6, 8.89, 3.08], [7.17, 4.85, 4.56], [6.71, 4.76, 9.95], [4.16, 8.8, 9.2], [5.88, 0.11, 9.25], [6.73, 1.12, 0.69]], "Mg": [[6.29, 7.15, 8.52], [2.34, 6.85, 4.34], [8.15, 7.62, 5.35], [5.12, 4.09, 7.52], [8.12, 3.12, 0.99], [8.49, 1.29, 9.12], [3.57, 0.29, 0.18], [9.42, 8.72, 9.41], [6.0, 2.43, 3.32], [4.68, 3.07, 0.29], [3.99, 7.13, 0.93], [6.94, 5.82, 2.34], [5.3, 0.55, 6.92], [3.52, 6.49, 7.19], [0.76, 6.48, 9.96], [10.53, 4.69, 2.6]], "O": [[9.92, 6.61, 6.07], [6.74, 7.8, 6.66], [8.03, 1.03, 0.45], [3.62, 8.92, 10.42], [9.78, 7.31, 0.16], [4.35, 3.52, 3.33], [2.84, 1.44, 7.06], [2.81, 2.97, 5.26], [7.16, 6.21, 4.44], [7.5, 8.43, 9.61], [3.84, 1.94, 9.45], [0.62, 5.87, 4.12], [7.37, 4.25, 5.85], [1.75, 0.59, 9.39], [7.0, 4.08, 3.48], [2.93, 3.87, 0.82], [4.88, 2.45, 6.4], [10.03, 8.55, 2.42], [1.52, 3.16, 8.6], [6.23, 2.21, 1.35], [1.93, 7.08, 6.3], [4.96, 9.97, 5.47], [7.12, 4.77, 0.67], [4.83, 9.98, 8.64], [1.79, 9.88, 2.56], [8.6, 3.18, 9.54], [1.92, 3.34, 3.15], [5.79, 0.25, 0.07], [2.79, 7.7, 2.5], [6.72, 0.75, 8.4], [7.6, 5.24, 8.89], [0.22, 7.8, 8.34], [9.05, 6.01, 2.42], [0.85, 5.03, 0.88], [9.59, 2.97, 2.24], [0.94, 1.99, 1.21], [0.93, 5.41, 8.08], [7.57, 7.83, 1.45], [5.38, 5.91, 6.86], [9.98, 0.09, 8.89], [3.06, 9.04, 4.39], [0.4, 9.84, 0.29], [4.61, 7.58, 5.41], [8.23, 9.39, 4.61], [5.58, 4.19, 9.47], [4.9, 5.77, 2.37], [5.81, 7.16, 0.02], [2.69, 6.05, 10.43], [3.26, 5.16, 4.13], [9.11, 4.02, 7.43], [3.15, 4.61, 7.64], [9.62, 4.44, 5.16], [3.52, 1.56, 1.62], [4.25, 7.73, 8.42], [7.0, 0.93, 3.99], [10.05, 0.62, 2.45]], "Si": [[2.49, 1.84, 8.59], [9.18, 7.38, 1.63], [2.33, 2.6, 1.76], [0.3, 9.86, 1.94], [0.62, 6.81, 7.17]]}}, "density": {"method": "The volume that VASP's r²SCAN+rVV10 gave after the learned potential's quench.", "known_error": "It was 4% from the measured density (root mean square) in 45 oxide glasses and dense films.", "g_per_cm3": 2.32}, "thermal_conductivity": {"method": "Calculated by the harmonic theory of Allen and Feldman, in r²SCAN+rVV10 without spin, by our plane-wave PAW DFT code. That relaxed the cell's atoms again at its volume, to 0.003 eV/Å, and found its force constants by perturbation theory, at 500 eV and Γ. They were interpolated to 4×4×4 wavevectors, with the long-ranged forces of the Born charges. A mode's diffusivity sums its couplings to the others by the heat flux, and we gave that sum's delta function a Gaussian's standard deviation of 1.6 meV, which is four spacings of the lower half of the modes. The modes have Bose–Einstein statistics, and the structure is frozen at every temperature. Anharmonicity, the long free paths of sound waves, any electrons' heat and a film's interfaces are left out.", "known_error": "It usually reads low, and it failed its check on films. For about 55 bulk oxide glasses at room temperature, it gave a median 0.8 of the measured value, and 0.65 to 1.1 for eight in ten. About a quarter of those were measured as diffusivities, which we multiplied by our own heat capacities. For 19 oxide and nitride films the median was 0.8 too, but that range was 0.5 to 1.6, and it predicted the changes between one laboratory's films no better than assuming none. In–Zn and In–Ga–Zn oxides read 0.45 to 0.75, and no oxide of Hf or Zr could be checked. Other temperatures are nearly unchecked, and the cold values can be much lower still, as Si₃N₄'s was at 100 K.", "at_300_k_w_per_m_k": 0.77, "along_x_y_and_z_at_300_k_w_per_m_k": [0.691, 0.793, 0.825], "by_temperature_w_per_m_k": {"100 K": 0.391, "150 K": 0.546, "200 K": 0.649, "250 K": 0.72, "300 K": 0.77, "400 K": 0.836, "500 K": 0.877, "600 K": 0.905}}, "dielectric_response": {"method": "Perturbation theory in r²SCAN+rVV10 by our DFT code, on a shifted 2×2×2 mesh, with the ions' part from the harmonic modes at Γ. One soft mode can dominate that part in a cell.", "known_error": "These weren't themselves checked against measurements. In 356 oxide cells both constants were a median 2% above those of a method in VASP, whose static constant erred by about 25% against measured oxides. That one was 1.6 to 1.8 times too high for five of nine films with much La or Zr, and only 0.4 to 0.6 of the four highest measured constants, those of Nb₂O₅, SrTa₂O₆, LaLuO₃ and a bismuth borate.", "electronic_dielectric_constant": 2.34, "static_dielectric_constant": 5.86, "mean_born_charges_e": {"B": 2.03, "Mg": 2.0, "O": -1.57, "Si": 3.06}}, "notes_on_the_results": {"caution": ["In this cell, as last relaxed in r²SCAN+rVV10 by our DFT code, boron has only two neighbours within 2 Å at 1 of 20 sites. The learned potential's fast quench often leaves such atoms, which a real glass needn't have. In r²SCAN+rVV10, cells with them typically have a harmonic mode at 1,800 to 2,100 cm⁻¹, which cells without them lack."]}, "run_times": ["r²SCAN+rVV10 relaxation, perturbation theory with a field and Allen–Feldman sums in our DFT code (97 atoms): 371 s on 16 vCPUs (AMD EPYC)."]}